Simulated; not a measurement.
{"formula": "CoPd3O6", "space_group": "Cmmm", "property": "magnetic ordering temperature, exchange couplings and magnons", "method": {"name": "r²SCAN+U (U = 2.3 eV on Co) fit to collinear orders' energies, with a classical Monte Carlo", "program": "The DFT code and UppASD 6.0.2", "known_error": "On oxides and fluorides with a U it was mostly too low, and came within a quarter of the measured ordering temperature for 7 of 9 in our first test but only 1 of 11 in a second, where it gave 0.1 to 2 times the measured one, and it was far too high for a ferromagnetic iodide."}, "notes": ["The couplings are from the energies of collinear orders, with the relaxed crystal held. 16 runs were made, in cells of up to 40 atoms. The k-meshes have 45 to 105 points.", "The magnons are from linear spin-wave theory without anisotropy.", "The Curie–Weiss temperature is much rougher than an ordering temperature, and can have the wrong sign where couplings compete.", "A coupling's neighbours are the number of such pairs that an atom of its first site has, on average.", "With the same couplings, quantum spins S would have mean-field and Curie–Weiss temperatures (S + 1)/S times as large as these classical ones.", "With a U the couplings and magnons may still be too strong. Classical spins order too low, which can hide that in the temperature.", "The remaining notes are on the crystal's structure and ground state.", "In our tests on oxides, the gap in r²SCAN with a U missed measured ones by 0.5 eV on average, and was about as often too wide as too narrow.", "r²SCAN+U can choose the wrong magnetic order, or give one to a crystal that really has none."], "caution": "Some of these results are doubtful; see the notes after them.", "structure": {"cell": {"a": 7.064, "b": 9.897, "c": 3.129}, "sites": [["Co", "2a", 0, 0, 0], ["Pd", "2b", 0.5, 0, 0], ["Pd", "4f", 0.25, 0.25, 0.5], ["O", "4j", 0, 0.1492, 0.5], ["O", "8p", 0.211, 0.3733, 0]], "relaxed_in": "r²SCAN+U (U = 2.3 eV on Co)", "starting_structure": "a calculated one from the Open Quantum Materials Database"}, "values": {"neel_temperature_K": 25, "mean_field_temperature_K": 39, "curie_weiss_temperature_K": -33, "model_keeps_the_order": true, "magnon_bandwidth_meV": 7.5, "fastest_magnon_speed_km_per_s": 3.0, "slowest_magnon_speed_km_per_s": 2.2, "mean_spins_with_what_they_induce_μB": {"Co": 3.0}, "chief_couplings": [{"pair": "Co–Co", "distance_Å": 3.13, "neighbours": 2, "spins": "opposed", "J_meV": -3.3}, {"pair": "Co–Co", "distance_Å": 6.08, "neighbours": 4, "spins": "opposed", "J_meV": -0.66}, {"pair": "Co–Co", "distance_Å": 6.26, "neighbours": 2, "spins": "parallel", "J_meV": -0.29}, {"pair": "Co–Co", "distance_Å": 6.84, "neighbours": 8, "spins": "parallel", "J_meV": 0.17}]}, "ground_state": {"method": "r²SCAN+U", "program": "dft", "energy_above_hull_meV_per_atom": 0, "magnetic_order": "antiferromagnetic"}, "notes_on_the_results": {"notes": ["They are fitted to E = −Σ J e·e over pairs of unit vectors, so a positive J favours parallel spins. There are 5 couplings, out to 7.1 Å, which take in those of longer bonds. Of the couplings, 1 is too small to tell from none, and taken as none. The fit misses the energies by 0.23 meV per spin, where those energies span 9.6 meV per spin. So large a misfit could hide weak couplings that matter, so the results are rough.", "All of one atom's couplings add up to: Co +9.99 meV. In such a sum each counts as positive where it favours this order. In the model, parallel spins lie 9.2 meV per spin above this order, with the structure held.", "In the model this order is stable against every small turn, so no spiral, canting or other order lies lower."]}, "run_times": {"this_property": ["r²SCAN+U single point, 6 runs (20 atoms, spin-polarised): from 26 s (84 k-points) to 30 s (96 k-points) on 4 vCPUs (AMD EPYC), summing to 2.8 min.", "r²SCAN+U single point, 10 runs (spin-polarised): from 10 s (20 atoms, 80 k-points) to 32 s (40 atoms, 48 k-points) on 16 vCPUs (AMD EPYC), summing to 3.1 min.", "UppASD, classical Heisenberg Monte Carlo temperature scan with the model's ground state and spin waves (2 spins and 16 couplings per cell, supercells of some thousands of spins): 32 s on 16 vCPUs (AMD EPYC).", "Together these used 69 vCPU-minutes."]}}